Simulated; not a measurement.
{"formula": "FeSe2", "space_group": "Pa-3", "property": "electric field gradients and quadrupole couplings", "method": {"name": "r²SCAN", "program": "dft", "known_error": "In our tests on 74 crystals, 83 quadrupole couplings of various elements lay typically 10% from the measured ones, and within 25% four times in five, though small ones can be far off."}, "notes": ["The gradients are for atoms at rest. Vzz is the tensor's principal value of largest size.", "The remaining notes are on the crystal's structure and ground state.", "A real form can lie above another if it is made at high pressure or temperature. DFT can also misrank two forms, as r²SCAN puts rutile above anatase, and hcp Co above bcc."], "caution": "The crystal's structure or ground state is in some doubt; see the notes after the results.", "values": {"sites": {"Fe": {"Vzz_1e21_V_per_m2": -4.12, "asymmetry": 0.0, "Vzz_axis": "along ⟨111⟩"}, "Se": {"Vzz_1e21_V_per_m2": 31.5, "asymmetry": 0.0}}}, "structure": {"cell": {"a": 5.771}, "sites": [["Fe", "4a", 0, 0, 0], ["Se", "8c", 0.3775, 0.3775, 0.3775]], "relaxed_in": "r²SCAN", "starting_structure": "a calculated one from the Materials Project"}, "ground_state": {"method": "r²SCAN", "program": "dft", "energy_above_hull_meV_per_atom": 52, "magnetic_order": "none"}, "notes_on_the_results": {"notes": ["Among the atoms of Fe, Vzz lies along 4 different directions.", "By Löwdin's projections, Fe's d orbitals hold 7.01 electrons, and dxy + dx²−y² − (dxz + dyz)/2 − dz² is −0.19, with z along the axis of Vzz. These counts move charge from anions to cations, so they compare only between sites with like neighbours, and to about 0.03 electron. A positive imbalance makes Vzz more positive, but uneven p orbitals, which aren't counted, often outweigh it.", "The remaining notes are on the crystal's structure and ground state.", "Another structure of this formula, a measured one (COD 9017436) in space group Pnnm, lies 31 meV per atom below the crystal.", "In r²SCAN, a gap as narrow as this crystal's is often half the real one, or less."]}, "run_times": {"this_property": ["r²SCAN single point with electric field gradients (12 atoms, 250 k-points): 7 s on 4 vCPUs (AMD EPYC).", "r²SCAN single point (12 atoms, 250 k-points): 13 s on 4 vCPUs (AMD EPYC).", "Together these used 80 vCPU-seconds."]}}